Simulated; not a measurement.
{"formula": "Y3O", "space_group": "P6_322", "property": "a calculation that gave no result", "of": {"calculation": "magnetocrystalline anisotropy", "settings": {"functional": "r2SCAN", "self-consistent": false}}, "method": {"name": "magnetocrystalline anisotropy, for the crystal as relaxed in r²SCAN", "program": "dft"}, "notes": ["The remaining notes are on the crystal's structure and ground state.", "r²SCAN can give a metal moments that are too large, or that the real one lacks, and can choose the wrong order."], "structure": {"cell": {"a": 6.138, "c": 5.734}, "sites": [["Y", "6g", 0.3501, 0, 0], ["O", "2c", "1/3", "2/3", 0.25]], "relaxed_in": "r²SCAN", "starting_structure": "a calculated one from the Alexandria database"}, "ground_state": {"method": "r²SCAN", "program": "dft", "energy_above_hull_meV_per_atom": 94, "magnetic_order": "antiferromagnetic"}, "notes_on_the_results": {"notes": ["The anisotropy is not settled, since the spins' response to spin–orbit coupling could not be solved."]}, "run_times": {"this_calculation": ["r²SCAN single point with force-theorem magnetic anisotropy, stopped by an error (16 atoms, 144 k-points, spin-polarised): 2.0 min on 16 vCPUs (AMD EPYC)."]}}